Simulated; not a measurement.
{"material": "amorphous Ca₀.₇Si₀.₃O₁.₃ on 4H-SiC", "family": "amorphous insulators on GaN and silicon carbide", "design": {"channel": "4H-SiC", "host": "Ca", "guest": "Si", "share": 0.3, "nitrogen": 0}, "what": "one periodic stack of amorphous Ca₀.₇Si₀.₃O₁.₃ and 4H-SiC(0001), with two interfaces", "formula": "Ca32C120H24O72Si134", "method": "Quenched from the melt with the learned potential PET-MAD, and partly relaxed in r²SCAN with the channel's inner planes held. The barriers use this stack's line-up, HSE06 edges for the channel, and dielectric-dependent PBE0 edges for the vibrating glass. The channel is two mirrored halves, whose backs are capped with hydrogen and face each other across a gap.", "check_against_measurements": {"summary": "Barriers for holes were compared with 18 photoemission values from three groups, mostly of simple oxides on GaN. A change of insulator within one group's values was 0.63 eV off, against 1.03 eV for predicting no change, but among the metal oxides alone it was hardly better than predicting no change. Barriers for electrons failed the same check (1.6 eV off, no better than no change), and oxynitrides, the interface's own dipole and the other properties are unchecked.", "properties": {"barrier for holes": {"bar": "missed, with an error in a change of 0.63 eV, where 0.5 was allowed and predicting no change gives 1.03", "least_change_taken_as_resolved": "0.65 eV"}}, "failed": {"barrier for electrons": "an error in a change of 1.63 eV, against a bar of 0.50 and 1.60 for predicting no change"}}, "known_limit": "Against 12 measured cases on GaN and SiC, ten of this method's conduction edges were within about 0.8 eV, as often high as low. MgO's was about 3 eV too low, and that of an oxide of Al and Ti 1.5 eV too high. So a change in the barrier for electrons between insulators was no better than predicting none.", "caveats": ["By our own rule, a cell is partly crystallised if its cations' strongest Bragg peak is over half a perfect crystal's. Glassy ones have 0.15 to 0.4 of it, and some lie between.", "The hybrid's gaps of these glasses can miss those of real films by about 2 eV either way. Silica's is 9.9 eV against a measured 8.9 (Afanas'ev and Stesmans, 2000), and MgO's barriers on GaN are 2.3 eV for holes and 0.1 for electrons, against a measured 1.2 and 2.8 (Supardan and colleagues, 2019)."], "quench_ps": 13.8, "partly_crystallised": false, "strongest_bragg_peak_of_the_cations": 0.217, "barriers_ev": {"electrons": 0.868, "holes": 2.33}, "r2scan_gap_at_one_k_point_ev": 1.905, "largest_force_left_ev_angstrom": 0.132, "structure_from_learned_potential": {"lattice_angstrom": [[9.228, 5.328, 0.0], [-9.228, 5.328, 0.0], [0.0, 0.0, 49.118]], "sites_fractional": [["Si", 0.0044, 0.502, 0.5578], ["Si", 0.1694, 0.8333, 0.5578], ["Si", 0.0012, 0.0015, 0.5583], ["Si", 0.168, 0.3344, 0.5589], ["Si", 0.3362, 0.6691, 0.5562], ["Si", 0.3331, 0.1667, 0.5595], ["Si", 0.5023, 0.5006, 0.556], ["Si", 0.6686, 0.8372, 0.5594], ["Si", 0.5007, 0.0007, 0.5586], ["Si", 0.6661, 0.3338, 0.5582], ["Si", 0.8321, 0.6665, 0.558], ["Si", 0.8347, 0.1709, 0.5591], ["C", 0.1681, 0.6676, 0.5443], ["C", 0.3331, 0.0002, 0.5456], ["C", 0.1681, 0.1686, 0.5455], ["C", 0.3352, 0.5008, 0.5453], ["C", 0.5023, 0.835, 0.5451], ["C", 0.5003, 0.3327, 0.545], ["C", 0.6687, 0.6695, 0.545], ["C", 0.8344, 0.0029, 0.5457], ["C", 0.6668, 0.1688, 0.5457], ["C", 0.8354, 0.5006, 0.5461], ["C", 0.0005, 0.8317, 0.5461], ["C", 0.0025, 0.3359, 0.5455], ["Si", 0.1667, 0.6669, 0.5062], ["Si", 0.3331, 0.0001, 0.507], ["Si", 0.1668, 0.1671, 0.5071], ["Si", 0.3334, 0.4998, 0.5065], ["Si", 0.5008, 0.834, 0.5068], ["Si", 0.4997, 0.3325, 0.5066], ["Si", 0.6673, 0.6677, 0.5066], ["Si", 0.8334, 0.0007, 0.5072], ["Si", 0.6666, 0.1671, 0.5071], ["Si", 0.8337, 0.4999, 0.5068], ["Si", 1.0, 0.8329, 0.5069], ["Si", 0.0003, 0.3334, 0.5069], ["C", 0.1667, 0.5, 0.494], ["C", 0.3333, 0.8333, 0.494], ["C", 0.1667, 1.0, 0.494], ["C", 0.3333, 0.3333, 0.494], ["C", 0.5, 0.6667, 0.494], ["C", 0.5, 0.1667, 0.494], ["C", 0.6667, 0.5, 0.494], ["C", 0.8333, 0.8333, 0.494], ["C", 0.6667, 1.0, 0.494], ["C", 0.8333, 0.3333, 0.494], ["C", 0.0, 0.6667, 0.494], ["C", 0.0, 0.1667, 0.494], ["Si", 0.1667, 0.5, 0.4554], ["Si", 0.3333, 0.8333, 0.4554], ["Si", 0.1667, 1.0, 0.4554], ["Si", 0.3333, 0.3333, 0.4554], ["Si", 0.5, 0.6667, 0.4554], ["Si", 0.5, 0.1667, 0.4554], ["Si", 0.6667, 0.5, 0.4554], ["Si", 0.8333, 0.8333, 0.4554], ["Si", 0.6667, 1.0, 0.4554], ["Si", 0.8333, 0.3333, 0.4554], ["Si", 0.0, 0.6667, 0.4554], ["Si", 0.0, 0.1667, 0.4554], ["C", 0.1667, 0.6667, 0.4426], ["C", 0.3333, 0.0, 0.4426], ["C", 0.1667, 0.1667, 0.4426], ["C", 0.3333, 0.5, 0.4426], ["C", 0.5, 0.8333, 0.4426], ["C", 0.5, 0.3333, 0.4426], ["C", 0.6667, 0.6667, 0.4426], ["C", 0.8333, 0.0, 0.4426], ["C", 0.6667, 0.1667, 0.4426], ["C", 0.8333, 0.5, 0.4426], ["C", 0.0, 0.8333, 0.4426], ["C", 0.0, 0.3333, 0.4426], ["Si", 0.1667, 0.6667, 0.4041], ["Si", 0.3333, 0.0, 0.4041], ["Si", 0.1667, 0.1667, 0.4041], ["Si", 0.3333, 0.5, 0.4041], ["Si", 0.5, 0.8333, 0.4041], ["Si", 0.5, 0.3333, 0.4041], ["Si", 0.6667, 0.6667, 0.4041], ["Si", 0.8333, 0.0, 0.4041], ["Si", 0.6667, 0.1667, 0.4041], ["Si", 0.8333, 0.5, 0.4041], ["Si", 0.0, 0.8333, 0.4041], ["Si", 0.0, 0.3333, 0.4041], ["C", 1.0, 0.5, 0.3914], ["C", 0.1667, 0.8333, 0.3914], ["C", 0.0, 0.0, 0.3914], ["C", 0.1667, 0.3333, 0.3914], ["C", 0.3333, 0.6667, 0.3914], ["C", 0.3333, 0.1667, 0.3914], ["C", 0.5, 0.5, 0.3914], ["C", 0.6667, 0.8333, 0.3914], ["C", 0.5, 1.0, 0.3914], ["C", 0.6667, 0.3333, 0.3914], ["C", 0.8333, 0.6667, 0.3914], ["C", 0.8333, 0.1667, 0.3914], ["Si", 1.0, 0.5, 0.3529], ["Si", 0.1667, 0.8333, 0.3529], ["Si", 0.0, 0.0, 0.3529], ["Si", 0.1667, 0.3333, 0.3529], ["Si", 0.3333, 0.6667, 0.3529], ["Si", 0.3333, 0.1667, 0.3529], ["Si", 0.5, 0.5, 0.3529], ["Si", 0.6667, 0.8333, 0.3529], ["Si", 0.5, 1.0, 0.3529], ["Si", 0.6667, 0.3333, 0.3529], ["Si", 0.8333, 0.6667, 0.3529], ["Si", 0.8333, 0.1667, 0.3529], ["C", 0.1667, 0.6667, 0.34], ["C", 0.3333, 0.0, 0.34], ["C", 0.1667, 0.1667, 0.34], ["C", 0.3333, 0.5, 0.34], ["C", 0.5, 0.8333, 0.34], ["C", 0.5, 0.3333, 0.34], ["C", 0.6667, 0.6667, 0.34], ["C", 0.8333, 0.0, 0.34], ["C", 0.6667, 0.1667, 0.34], ["C", 0.8333, 0.5, 0.34], ["C", 0.0, 0.8333, 0.34], ["C", 0.0, 0.3333, 0.34], ["H", 0.1667, 0.6667, 0.3183], ["H", 0.3333, 0.0, 0.3183], ["H", 0.1667, 0.1667, 0.3183], ["H", 0.3333, 0.5, 0.3183], ["H", 0.5, 0.8333, 0.3183], ["H", 0.5, 0.3333, 0.3183], ["H", 0.6667, 0.6667, 0.3183], ["H", 0.8333, 0.0, 0.3183], ["H", 0.6667, 0.1667, 0.3183], ["H", 0.8333, 0.5, 0.3183], ["H", 0.0, 0.8333, 0.3183], ["H", 0.0, 0.3333, 0.3183], ["Si", 0.0018, 0.5019, 0.0025], ["Si", 0.1632, 0.8334, 0.9977], ["Si", 0.9973, 1.0, 0.9983], ["Si", 0.1667, 0.3361, 0.0012], ["Si", 0.3319, 0.671, 0.9987], ["Si", 0.3355, 0.1666, 0.9972], ["Si", 0.501, 0.503, 0.9995], ["Si", 0.6597, 0.8315, 0.9981], ["Si", 0.5026, 0.005, 0.9991], ["Si", 0.6667, 0.3347, 0.008], ["Si", 0.8307, 0.6711, 0.9985], ["Si", 0.8348, 0.1691, 0.0005], ["C", 0.1653, 0.6692, 0.0128], ["C", 0.3318, 0.0004, 0.0115], ["C", 0.168, 0.168, 0.0114], ["C", 0.3332, 0.5028, 0.0124], ["C", 0.4981, 0.836, 0.0126], ["C", 0.4989, 0.3332, 0.0127], ["C", 0.6658, 0.6683, 0.0127], ["C", 0.8305, 0.0005, 0.0117], ["C", 0.6697, 0.1693, 0.0135], ["C", 0.8338, 0.5037, 0.0127], ["C", 0.9986, 0.8347, 0.012], ["C", 0.9998, 0.3342, 0.0142], ["Si", 0.1674, 0.668, 0.0511], ["Si", 0.332, 0.9993, 0.0503], ["Si", 0.1668, 0.1661, 0.0505], ["Si", 0.3336, 0.5013, 0.0509], ["Si", 0.4993, 0.8333, 0.0507], ["Si", 0.4986, 0.3329, 0.0518], ["Si", 0.6667, 0.668, 0.0508], ["Si", 0.8327, 0.9995, 0.0506], ["Si", 0.667, 0.1658, 0.0523], ["Si", 0.8341, 0.5019, 0.0521], ["Si", 0.9999, 0.8341, 0.0505], ["Si", 0.0005, 0.3332, 0.052], ["C", 0.1667, 0.5, 0.064], ["C", 0.3333, 0.8333, 0.064], ["C", 0.1667, 1.0, 0.064], ["C", 0.3333, 0.3333, 0.064], ["C", 0.5, 0.6667, 0.064], ["C", 0.5, 0.1667, 0.064], ["C", 0.6667, 0.5, 0.064], ["C", 0.8333, 0.8333, 0.064], ["C", 0.6667, 1.0, 0.064], ["C", 0.8333, 0.3333, 0.064], ["C", 0.0, 0.6667, 0.064], ["C", 0.0, 0.1667, 0.064], ["Si", 0.1667, 0.5, 0.1025], ["Si", 0.3333, 0.8333, 0.1025], ["Si", 0.1667, 1.0, 0.1025], ["Si", 0.3333, 0.3333, 0.1025], ["Si", 0.5, 0.6667, 0.1025], ["Si", 0.5, 0.1667, 0.1025], ["Si", 0.6667, 0.5, 0.1025], ["Si", 0.8333, 0.8333, 0.1025], ["Si", 0.6667, 1.0, 0.1025], ["Si", 0.8333, 0.3333, 0.1025], ["Si", 0.0, 0.6667, 0.1025], ["Si", 0.0, 0.1667, 0.1025], ["C", 0.1667, 0.6667, 0.1154], ["C", 0.3333, 0.0, 0.1154], ["C", 0.1667, 0.1667, 0.1154], ["C", 0.3333, 0.5, 0.1154], ["C", 0.5, 0.8333, 0.1154], ["C", 0.5, 0.3333, 0.1154], ["C", 0.6667, 0.6667, 0.1154], ["C", 0.8333, 0.0, 0.1154], ["C", 0.6667, 0.1667, 0.1154], ["C", 0.8333, 0.5, 0.1154], ["C", 0.0, 0.8333, 0.1154], ["C", 0.0, 0.3333, 0.1154], ["Si", 0.1667, 0.6667, 0.1538], ["Si", 0.3333, 0.0, 0.1538], ["Si", 0.1667, 0.1667, 0.1538], ["Si", 0.3333, 0.5, 0.1538], ["Si", 0.5, 0.8333, 0.1538], ["Si", 0.5, 0.3333, 0.1538], ["Si", 0.6667, 0.6667, 0.1538], ["Si", 0.8333, 0.0, 0.1538], ["Si", 0.6667, 0.1667, 0.1538], ["Si", 0.8333, 0.5, 0.1538], ["Si", 0.0, 0.8333, 0.1538], ["Si", 0.0, 0.3333, 0.1538], ["C", 1.0, 0.5, 0.1665], ["C", 0.1667, 0.8333, 0.1665], ["C", 0.0, 0.0, 0.1665], ["C", 0.1667, 0.3333, 0.1665], ["C", 0.3333, 0.6667, 0.1665], ["C", 0.3333, 0.1667, 0.1665], ["C", 0.5, 0.5, 0.1665], ["C", 0.6667, 0.8333, 0.1665], ["C", 0.5, 1.0, 0.1665], ["C", 0.6667, 0.3333, 0.1665], ["C", 0.8333, 0.6667, 0.1665], ["C", 0.8333, 0.1667, 0.1665], ["Si", 1.0, 0.5, 0.205], ["Si", 0.1667, 0.8333, 0.205], ["Si", 0.0, 0.0, 0.205], ["Si", 0.1667, 0.3333, 0.205], ["Si", 0.3333, 0.6667, 0.205], ["Si", 0.3333, 0.1667, 0.205], ["Si", 0.5, 0.5, 0.205], ["Si", 0.6667, 0.8333, 0.205], ["Si", 0.5, 1.0, 0.205], ["Si", 0.6667, 0.3333, 0.205], ["Si", 0.8333, 0.6667, 0.205], ["Si", 0.8333, 0.1667, 0.205], ["C", 0.1667, 0.6667, 0.2179], ["C", 0.3333, 0.0, 0.2179], ["C", 0.1667, 0.1667, 0.2179], ["C", 0.3333, 0.5, 0.2179], ["C", 0.5, 0.8333, 0.2179], ["C", 0.5, 0.3333, 0.2179], ["C", 0.6667, 0.6667, 0.2179], ["C", 0.8333, 0.0, 0.2179], ["C", 0.6667, 0.1667, 0.2179], ["C", 0.8333, 0.5, 0.2179], ["C", 0.0, 0.8333, 0.2179], ["C", 0.0, 0.3333, 0.2179], ["H", 0.1667, 0.6667, 0.2397], ["H", 0.3333, 0.0, 0.2397], ["H", 0.1667, 0.1667, 0.2397], ["H", 0.3333, 0.5, 0.2397], ["H", 0.5, 0.8333, 0.2397], ["H", 0.5, 0.3333, 0.2397], ["H", 0.6667, 0.6667, 0.2397], ["H", 0.8333, 0.0, 0.2397], ["H", 0.6667, 0.1667, 0.2397], ["H", 0.8333, 0.5, 0.2397], ["H", 0.0, 0.8333, 0.2397], ["H", 0.0, 0.3333, 0.2397], ["Si", 0.558, 0.9135, 0.89], ["Ca", 0.3677, 0.8799, 0.9419], ["O", 0.5858, 0.5228, 0.6882], ["O", 0.5378, 0.6804, 0.6519], ["O", 0.3346, 0.1645, 0.5923], ["O", 0.3152, 0.475, 0.7713], ["Si", 0.5849, 0.1607, 0.7856], ["O", 0.647, 0.8183, 0.9656], ["O", 0.1573, 0.0374, 0.7487], ["O", 0.9228, 0.7401, 0.9012], ["O", 0.4949, 0.415, 0.7353], ["O", 0.3212, 0.3682, 0.9158], ["Ca", 0.6695, 0.3431, 0.7228], ["Ca", 0.8124, 0.8424, 0.9371], ["Si", 0.8753, 0.0553, 0.8805], ["O", 0.8902, 0.0167, 0.732], ["O", 0.993, 0.0002, 0.9654], ["O", 0.6467, 0.6273, 0.9148], ["Ca", 0.0017, 0.3164, 0.6232], ["Ca", 0.2616, 0.5082, 0.8117], ["O", 0.9963, 0.3581, 0.9231], ["Ca", 0.5713, 0.5949, 0.7738], ["O", 0.6662, 0.3601, 0.5922], ["Ca", 0.9525, 0.2123, 0.8225], ["O", 0.4213, 0.1056, 0.7734], ["O", 0.4674, 0.1449, 0.6993], ["Ca", 0.0522, 0.9297, 0.8707], ["Ca", 0.3121, 0.2638, 0.7679], ["Ca", 0.3034, 0.2245, 0.6792], ["O", 0.9598, 0.8081, 0.7228], ["Si", 0.0217, 0.6973, 0.7311], ["O", 0.4108, 0.8105, 0.7589], ["Ca", 0.1487, 0.3422, 0.8886], ["O", 0.2084, 0.0293, 0.6502], ["O", 0.0148, 0.0802, 0.8991], ["O", 0.6056, 0.6988, 0.7316], ["O", 0.1516, 0.7391, 0.7083], ["O", 0.5281, 0.0287, 0.6542], ["O", 0.9953, 0.4836, 0.9686], ["Ca", 0.2498, 0.5866, 0.7435], ["O", 0.8324, 0.6645, 0.9658], ["O", 0.1759, 0.8112, 0.5923], ["O", 0.8891, 0.0826, 0.6415], ["O", 0.7389, 0.5844, 0.7993], ["Ca", 0.7635, 0.2479, 0.904], ["O", 0.0986, 0.7353, 0.7612], ["O", 0.7203, 0.1524, 0.6973], ["O", 0.325, 0.675, 0.966], ["O", 0.2131, 0.3391, 0.6493], ["O", 0.03, 0.5239, 0.5923], ["Ca", 0.6675, 0.7651, 0.839], ["Ca", 0.8923, 0.5027, 0.7814], ["O", 0.346, 0.86, 0.8102], ["Ca", 0.6294, 0.4256, 0.8302], ["O", 0.7316, 0.9712, 0.9008], ["O", 0.0262, 0.4245, 0.8057], ["Ca", 0.4493, 0.6166, 0.9362], ["Ca", 0.1684, 0.1704, 0.9399], ["Si", 0.6585, 0.4988, 0.6039], ["O", 0.6059, 0.2099, 0.8176], ["O", 0.2036, 0.6625, 0.6362], ["Si", 0.1788, 0.6675, 0.6043], ["Ca", 0.359, 0.0127, 0.6223], ["O", 0.836, 0.1876, 0.5916], ["Ca", 0.3341, 0.9534, 0.7327], ["Ca", 0.6702, 0.0165, 0.6201], ["O", 0.1394, 0.3365, 0.9671], ["Ca", 0.9774, 0.6393, 0.9386], ["Ca", 0.4566, 0.0244, 0.8448], ["O", 0.8052, 0.646, 0.5926], ["Ca", 0.189, 0.935, 0.7896], ["Si", 0.0219, 0.9852, 0.7279], ["O", 0.7123, 0.6024, 0.8631], ["O", 0.6688, 0.8381, 0.5922], ["Si", 0.9979, 0.3429, 0.9552], ["O", 0.5166, 0.7403, 0.8028], ["O", 0.8159, 0.7433, 0.6611], ["O", 0.4983, 0.492, 0.9673], ["O", 0.1745, 0.294, 0.8451], ["O", 0.551, 0.873, 0.8583], ["O", 0.3475, 0.1797, 0.9644], ["Ca", 0.3579, 0.7055, 0.6764], ["O", 0.1574, 0.8209, 0.9645], ["O", 0.2649, 0.0868, 0.8477], ["Si", 0.647, 0.6222, 0.6605], ["O", 0.3183, 0.6637, 0.5901], ["O", 0.5283, 0.035, 0.9673], ["O", 0.8728, 0.9612, 0.8542], ["O", 0.0041, 0.9907, 0.5908], ["O", 0.1434, 0.1222, 0.804], ["O", 0.3548, 0.5379, 0.7068], ["Si", 0.7541, 0.6035, 0.8949], ["Ca", 0.1566, 0.1533, 0.62], ["O", 0.8945, 0.5314, 0.7319], ["O", 0.6106, 0.0152, 0.7862], ["Si", 0.2504, 0.211, 0.8294], ["O", 0.8525, 0.1996, 0.9668], ["O", 0.5176, 0.5004, 0.5902], ["O", 0.1734, 0.3438, 0.592], ["O", 0.7031, 0.2818, 0.7657], ["O", 0.4794, 0.9054, 0.703], ["O", 0.7462, 0.4512, 0.906], ["Si", 0.5064, 0.5465, 0.716], ["Ca", 0.0524, 0.8474, 0.6759], ["O", 0.0891, 0.0586, 0.6981], ["Ca", 0.6482, 0.926, 0.7361], ["Ca", 0.8428, 0.8623, 0.6208], ["Ca", 0.5188, 0.3764, 0.9328], ["O", 0.5397, 0.0577, 0.8925], ["O", 0.8908, 0.2075, 0.8709], ["Si", 0.5518, 0.0626, 0.6867], ["Si", 0.4633, 0.8494, 0.7905], ["Ca", 0.3626, 0.5168, 0.6218], ["O", 0.4009, 0.3448, 0.8171], ["Ca", 0.9126, 0.1179, 0.686], ["O", 0.4433, 0.786, 0.9091], ["O", 0.5017, 0.9992, 0.5912], ["O", 0.632, 0.5021, 0.6361]]}, "structure_after_r2scan": {"lattice_angstrom": [[9.228, 5.328, 0.0], [-9.228, 5.328, 0.0], [0.0, 0.0, 49.118]], "sites_fractional": [["Si", 0.0033, 0.4996, 0.5577], ["Si", 0.1684, 0.8309, 0.5575], ["Si", 0.9997, 0.9985, 0.5583], ["Si", 0.167, 0.3316, 0.5589], ["Si", 0.3355, 0.6669, 0.5562], ["Si", 0.3327, 0.164, 0.5595], ["Si", 0.5018, 0.4985, 0.5561], ["Si", 0.6676, 0.8348, 0.5592], ["Si", 0.5003, 0.9989, 0.5585], ["Si", 0.6656, 0.3313, 0.5578], ["Si", 0.831, 0.664, 0.5578], ["Si", 0.8338, 0.1685, 0.5589], ["C", 0.1675, 0.6655, 0.5443], ["C", 0.3326, 0.9981, 0.5456], ["C", 0.1672, 0.1659, 0.5457], ["C", 0.3347, 0.4989, 0.5455], ["C", 0.5012, 0.8329, 0.5452], ["C", 0.4995, 0.3307, 0.545], ["C", 0.6677, 0.6674, 0.545], ["C", 0.8337, 0.0009, 0.5456], ["C", 0.6664, 0.1667, 0.5456], ["C", 0.8349, 0.4989, 0.5459], ["C", 0.9998, 0.8295, 0.5461], ["C", 0.0017, 0.3339, 0.5456], ["Si", 0.1667, 0.6665, 0.5062], ["Si", 0.333, 0.9997, 0.507], ["Si", 0.1666, 0.1666, 0.5072], ["Si", 0.3335, 0.4995, 0.5066], ["Si", 0.5006, 0.8335, 0.5068], ["Si", 0.4994, 0.332, 0.5067], ["Si", 0.6671, 0.6674, 0.5066], ["Si", 0.8333, 0.0004, 0.5072], ["Si", 0.6664, 0.1667, 0.507], ["Si", 0.8338, 0.4996, 0.5068], ["Si", 0.9998, 0.8324, 0.507], ["Si", 0.0002, 0.333, 0.507], ["C", 0.1667, 0.5, 0.494], ["C", 0.3333, 0.8333, 0.494], ["C", 0.1667, 1.0, 0.494], ["C", 0.3333, 0.3333, 0.494], ["C", 0.5, 0.6667, 0.494], ["C", 0.5, 0.1667, 0.494], ["C", 0.6667, 0.5, 0.494], ["C", 0.8333, 0.8333, 0.494], ["C", 0.6667, 1.0, 0.494], ["C", 0.8333, 0.3333, 0.494], ["C", 0.0, 0.6667, 0.494], ["C", 0.0, 0.1667, 0.494], ["Si", 0.1667, 0.5, 0.4554], ["Si", 0.3333, 0.8333, 0.4554], ["Si", 0.1667, 1.0, 0.4554], ["Si", 0.3333, 0.3333, 0.4554], ["Si", 0.5, 0.6667, 0.4554], ["Si", 0.5, 0.1667, 0.4554], ["Si", 0.6667, 0.5, 0.4554], ["Si", 0.8333, 0.8333, 0.4554], ["Si", 0.6667, 1.0, 0.4554], ["Si", 0.8333, 0.3333, 0.4554], ["Si", 0.0, 0.6667, 0.4554], ["Si", 0.0, 0.1667, 0.4554], ["C", 0.1667, 0.6667, 0.4426], ["C", 0.3333, 0.0, 0.4426], ["C", 0.1667, 0.1667, 0.4426], ["C", 0.3333, 0.5, 0.4426], ["C", 0.5, 0.8333, 0.4426], ["C", 0.5, 0.3333, 0.4426], ["C", 0.6667, 0.6667, 0.4426], ["C", 0.8333, 0.0, 0.4426], ["C", 0.6667, 0.1667, 0.4426], ["C", 0.8333, 0.5, 0.4426], ["C", 0.0, 0.8333, 0.4426], ["C", 0.0, 0.3333, 0.4426], ["Si", 0.1667, 0.6667, 0.4041], ["Si", 0.3333, 0.0, 0.4041], ["Si", 0.1667, 0.1667, 0.4041], ["Si", 0.3333, 0.5, 0.4041], ["Si", 0.5, 0.8333, 0.4041], ["Si", 0.5, 0.3333, 0.4041], ["Si", 0.6667, 0.6667, 0.4041], ["Si", 0.8333, 0.0, 0.4041], ["Si", 0.6667, 0.1667, 0.4041], ["Si", 0.8333, 0.5, 0.4041], ["Si", 0.0, 0.8333, 0.4041], ["Si", 0.0, 0.3333, 0.4041], ["C", 1.0, 0.5, 0.3914], ["C", 0.1667, 0.8333, 0.3914], ["C", 0.0, 0.0, 0.3914], ["C", 0.1667, 0.3333, 0.3914], ["C", 0.3333, 0.6667, 0.3914], ["C", 0.3333, 0.1667, 0.3914], ["C", 0.5, 0.5, 0.3914], ["C", 0.6667, 0.8333, 0.3914], ["C", 0.5, 1.0, 0.3914], ["C", 0.6667, 0.3333, 0.3914], ["C", 0.8333, 0.6667, 0.3914], ["C", 0.8333, 0.1667, 0.3914], ["Si", 1.0, 0.5, 0.3529], ["Si", 0.1667, 0.8333, 0.3529], ["Si", 0.0, 0.0, 0.3529], ["Si", 0.1667, 0.3333, 0.3529], ["Si", 0.3333, 0.6667, 0.3529], ["Si", 0.3333, 0.1667, 0.3529], ["Si", 0.5, 0.5, 0.3529], ["Si", 0.6667, 0.8333, 0.3529], ["Si", 0.5, 1.0, 0.3529], ["Si", 0.6667, 0.3333, 0.3529], ["Si", 0.8333, 0.6667, 0.3529], ["Si", 0.8333, 0.1667, 0.3529], ["C", 0.1667, 0.6667, 0.34], ["C", 0.3333, 0.0, 0.34], ["C", 0.1667, 0.1667, 0.34], ["C", 0.3333, 0.5, 0.34], ["C", 0.5, 0.8333, 0.34], ["C", 0.5, 0.3333, 0.34], ["C", 0.6667, 0.6667, 0.34], ["C", 0.8333, 0.0, 0.34], ["C", 0.6667, 0.1667, 0.34], ["C", 0.8333, 0.5, 0.34], ["C", 0.0, 0.8333, 0.34], ["C", 0.0, 0.3333, 0.34], ["H", 0.1667, 0.6667, 0.3183], ["H", 0.3333, 0.0, 0.3183], ["H", 0.1667, 0.1667, 0.3183], ["H", 0.3333, 0.5, 0.3183], ["H", 0.5, 0.8333, 0.3183], ["H", 0.5, 0.3333, 0.3183], ["H", 0.6667, 0.6667, 0.3183], ["H", 0.8333, 0.0, 0.3183], ["H", 0.6667, 0.1667, 0.3183], ["H", 0.8333, 0.5, 0.3183], ["H", 0.0, 0.8333, 0.3183], ["H", 0.0, 0.3333, 0.3183], ["Si", 0.0012, 0.5001, 0.0023], ["Si", 0.1632, 0.8324, 0.9978], ["Si", 0.9961, 0.9983, 0.9982], ["Si", 0.166, 0.3348, 0.0012], ["Si", 0.3317, 0.6694, 0.9987], ["Si", 0.335, 0.1657, 0.9975], ["Si", 0.5005, 0.5019, 0.9995], ["Si", 0.6593, 0.8304, 0.998], ["Si", 0.5026, 0.0046, 0.9992], ["Si", 0.6659, 0.3336, 0.0077], ["Si", 0.8303, 0.6696, 0.9987], ["Si", 0.8338, 0.1678, 0.0005], ["C", 0.1649, 0.6678, 0.0126], ["C", 0.3317, 0.9995, 0.0115], ["C", 0.1669, 0.1668, 0.0113], ["C", 0.3328, 0.5015, 0.0123], ["C", 0.4979, 0.8352, 0.0124], ["C", 0.4983, 0.3325, 0.0128], ["C", 0.6655, 0.6674, 0.0126], ["C", 0.8298, 0.9994, 0.0116], ["C", 0.6691, 0.1685, 0.0135], ["C", 0.8337, 0.5024, 0.0126], ["C", 0.9986, 0.8338, 0.0119], ["C", 0.9994, 0.3331, 0.0141], ["Si", 0.1672, 0.6676, 0.051], ["Si", 0.3319, 0.999, 0.0502], ["Si", 0.1667, 0.1658, 0.0504], ["Si", 0.3336, 0.5011, 0.0508], ["Si", 0.4992, 0.8331, 0.0506], ["Si", 0.4988, 0.3328, 0.0518], ["Si", 0.6666, 0.6677, 0.0507], ["Si", 0.8326, 0.9994, 0.0505], ["Si", 0.6669, 0.1658, 0.0522], ["Si", 0.8337, 0.5013, 0.052], ["Si", 0.9998, 0.8339, 0.0504], ["Si", 0.0004, 0.333, 0.0519], ["C", 0.1667, 0.5, 0.064], ["C", 0.3333, 0.8333, 0.064], ["C", 0.1667, 1.0, 0.064], ["C", 0.3333, 0.3333, 0.064], ["C", 0.5, 0.6667, 0.064], ["C", 0.5, 0.1667, 0.064], ["C", 0.6667, 0.5, 0.064], ["C", 0.8333, 0.8333, 0.064], ["C", 0.6667, 1.0, 0.064], ["C", 0.8333, 0.3333, 0.064], ["C", 0.0, 0.6667, 0.064], ["C", 0.0, 0.1667, 0.064], ["Si", 0.1667, 0.5, 0.1025], ["Si", 0.3333, 0.8333, 0.1025], ["Si", 0.1667, 1.0, 0.1025], ["Si", 0.3333, 0.3333, 0.1025], ["Si", 0.5, 0.6667, 0.1025], ["Si", 0.5, 0.1667, 0.1025], ["Si", 0.6667, 0.5, 0.1025], ["Si", 0.8333, 0.8333, 0.1025], ["Si", 0.6667, 1.0, 0.1025], ["Si", 0.8333, 0.3333, 0.1025], ["Si", 0.0, 0.6667, 0.1025], ["Si", 0.0, 0.1667, 0.1025], ["C", 0.1667, 0.6667, 0.1154], ["C", 0.3333, 0.0, 0.1154], ["C", 0.1667, 0.1667, 0.1154], ["C", 0.3333, 0.5, 0.1154], ["C", 0.5, 0.8333, 0.1154], ["C", 0.5, 0.3333, 0.1154], ["C", 0.6667, 0.6667, 0.1154], ["C", 0.8333, 0.0, 0.1154], ["C", 0.6667, 0.1667, 0.1154], ["C", 0.8333, 0.5, 0.1154], ["C", 0.0, 0.8333, 0.1154], ["C", 0.0, 0.3333, 0.1154], ["Si", 0.1667, 0.6667, 0.1538], ["Si", 0.3333, 0.0, 0.1538], ["Si", 0.1667, 0.1667, 0.1538], ["Si", 0.3333, 0.5, 0.1538], ["Si", 0.5, 0.8333, 0.1538], ["Si", 0.5, 0.3333, 0.1538], ["Si", 0.6667, 0.6667, 0.1538], ["Si", 0.8333, 0.0, 0.1538], ["Si", 0.6667, 0.1667, 0.1538], ["Si", 0.8333, 0.5, 0.1538], ["Si", 0.0, 0.8333, 0.1538], ["Si", 0.0, 0.3333, 0.1538], ["C", 1.0, 0.5, 0.1665], ["C", 0.1667, 0.8333, 0.1665], ["C", 0.0, 0.0, 0.1665], ["C", 0.1667, 0.3333, 0.1665], ["C", 0.3333, 0.6667, 0.1665], ["C", 0.3333, 0.1667, 0.1665], ["C", 0.5, 0.5, 0.1665], ["C", 0.6667, 0.8333, 0.1665], ["C", 0.5, 1.0, 0.1665], ["C", 0.6667, 0.3333, 0.1665], ["C", 0.8333, 0.6667, 0.1665], ["C", 0.8333, 0.1667, 0.1665], ["Si", 1.0, 0.5, 0.205], ["Si", 0.1667, 0.8333, 0.205], ["Si", 0.0, 0.0, 0.205], ["Si", 0.1667, 0.3333, 0.205], ["Si", 0.3333, 0.6667, 0.205], ["Si", 0.3333, 0.1667, 0.205], ["Si", 0.5, 0.5, 0.205], ["Si", 0.6667, 0.8333, 0.205], ["Si", 0.5, 1.0, 0.205], ["Si", 0.6667, 0.3333, 0.205], ["Si", 0.8333, 0.6667, 0.205], ["Si", 0.8333, 0.1667, 0.205], ["C", 0.1667, 0.6667, 0.2179], ["C", 0.3333, 0.0, 0.2179], ["C", 0.1667, 0.1667, 0.2179], ["C", 0.3333, 0.5, 0.2179], ["C", 0.5, 0.8333, 0.2179], ["C", 0.5, 0.3333, 0.2179], ["C", 0.6667, 0.6667, 0.2179], ["C", 0.8333, 0.0, 0.2179], ["C", 0.6667, 0.1667, 0.2179], ["C", 0.8333, 0.5, 0.2179], ["C", 0.0, 0.8333, 0.2179], ["C", 0.0, 0.3333, 0.2179], ["H", 0.1667, 0.6667, 0.2397], ["H", 0.3333, 0.0, 0.2397], ["H", 0.1667, 0.1667, 0.2397], ["H", 0.3333, 0.5, 0.2397], ["H", 0.5, 0.8333, 0.2397], ["H", 0.5, 0.3333, 0.2397], ["H", 0.6667, 0.6667, 0.2397], ["H", 0.8333, 0.0, 0.2397], ["H", 0.6667, 0.1667, 0.2397], ["H", 0.8333, 0.5, 0.2397], ["H", 0.0, 0.8333, 0.2397], ["H", 0.0, 0.3333, 0.2397], ["Si", 0.5541, 0.9048, 0.8894], ["Ca", 0.3683, 0.8744, 0.9426], ["O", 0.5929, 0.5182, 0.6884], ["O", 0.5466, 0.674, 0.651], ["O", 0.3335, 0.1592, 0.5923], ["O", 0.2905, 0.4504, 0.7691], ["Si", 0.5731, 0.1412, 0.7845], ["O", 0.6459, 0.8165, 0.9655], ["O", 0.1439, 0.0152, 0.748], ["O", 0.9211, 0.7288, 0.9004], ["O", 0.4725, 0.3881, 0.7327], ["O", 0.3196, 0.3601, 0.9153], ["Ca", 0.6634, 0.3297, 0.7207], ["Ca", 0.8095, 0.8358, 0.9376], ["Si", 0.8706, 0.0434, 0.8801], ["O", 0.8797, 0.9988, 0.7316], ["O", 0.9905, 0.9969, 0.9653], ["O", 0.6457, 0.6202, 0.9147], ["Ca", 0.9986, 0.3085, 0.6228], ["Ca", 0.2424, 0.4899, 0.8098], ["O", 0.9967, 0.35, 0.9227], ["Ca", 0.5475, 0.5593, 0.7751], ["O", 0.6659, 0.3552, 0.5919], ["Ca", 0.9438, 0.1945, 0.8227], ["O", 0.4083, 0.0849, 0.773], ["O", 0.457, 0.1261, 0.698], ["Ca", 0.0461, 0.9161, 0.8699], ["Ca", 0.2927, 0.2412, 0.766], ["Ca", 0.2936, 0.2097, 0.679], ["O", 0.9487, 0.7895, 0.7214], ["Si", 0.0123, 0.6822, 0.7314], ["O", 0.3938, 0.788, 0.7591], ["Ca", 0.146, 0.3292, 0.888], ["O", 0.2044, 0.0201, 0.6498], ["O", 0.0109, 0.0678, 0.8984], ["O", 0.5981, 0.6736, 0.7341], ["O", 0.15, 0.7288, 0.7102], ["O", 0.5074, 0.9873, 0.655], ["O", 0.9941, 0.4805, 0.9681], ["Ca", 0.2409, 0.5727, 0.7402], ["O", 0.8313, 0.6614, 0.9658], ["O", 0.174, 0.807, 0.5921], ["O", 0.8853, 0.0742, 0.6412], ["O", 0.7239, 0.5598, 0.7993], ["Ca", 0.7622, 0.2405, 0.9038], ["O", 0.077, 0.716, 0.7623], ["O", 0.7202, 0.1616, 0.6923], ["O", 0.3252, 0.6721, 0.9659], ["O", 0.213, 0.3294, 0.649], ["O", 0.0288, 0.5199, 0.5923], ["Ca", 0.6575, 0.7493, 0.8388], ["Ca", 0.8781, 0.4814, 0.7808], ["O", 0.3336, 0.841, 0.8104], ["Ca", 0.62, 0.4069, 0.8311], ["O", 0.7267, 0.9601, 0.9002], ["O", 0.0084, 0.4043, 0.8062], ["Ca", 0.4447, 0.6082, 0.9361], ["Ca", 0.1676, 0.1651, 0.9403], ["Si", 0.6585, 0.4931, 0.6037], ["O", 0.596, 0.1929, 0.8163], ["O", 0.2031, 0.6628, 0.6361], ["Si", 0.177, 0.6635, 0.6042], ["Ca", 0.3519, 0.9999, 0.6216], ["O", 0.834, 0.1832, 0.5916], ["Ca", 0.3313, 0.9412, 0.7324], ["Ca", 0.6678, 0.011, 0.6194], ["O", 0.139, 0.3339, 0.9669], ["Ca", 0.9791, 0.6405, 0.9392], ["Ca", 0.4481, 0.0104, 0.8442], ["O", 0.8036, 0.6418, 0.5925], ["Ca", 0.1766, 0.9173, 0.7893], ["Si", 0.0101, 0.9656, 0.7269], ["O", 0.7079, 0.5915, 0.8628], ["O", 0.6671, 0.835, 0.5921], ["Si", 0.997, 0.3392, 0.955], ["O", 0.5016, 0.7181, 0.8024], ["O", 0.821, 0.7315, 0.66], ["O", 0.4975, 0.4896, 0.9673], ["O", 0.1719, 0.2857, 0.8438], ["O", 0.5456, 0.8612, 0.8578], ["O", 0.3475, 0.1781, 0.9645], ["Ca", 0.3795, 0.7191, 0.6737], ["O", 0.1584, 0.8206, 0.9645], ["O", 0.2597, 0.0773, 0.8467], ["Si", 0.6518, 0.612, 0.6602], ["O", 0.3163, 0.6593, 0.5902], ["O", 0.5287, 0.0342, 0.9673], ["O", 0.8665, 0.9493, 0.8536], ["O", 0.9995, 0.9856, 0.5908], ["O", 0.1322, 0.1077, 0.8034], ["O", 0.3607, 0.5396, 0.7045], ["Si", 0.7509, 0.5937, 0.8946], ["Ca", 0.1555, 0.1462, 0.6193], ["O", 0.8888, 0.5143, 0.7307], ["O", 0.5967, 0.9937, 0.7857], ["Si", 0.2442, 0.1997, 0.828], ["O", 0.8515, 0.1975, 0.9667], ["O", 0.5177, 0.4966, 0.5904], ["O", 0.172, 0.3387, 0.592], ["O", 0.6892, 0.259, 0.7638], ["O", 0.4948, 0.9036, 0.7052], ["O", 0.7402, 0.4401, 0.9054], ["Si", 0.5017, 0.5323, 0.7154], ["Ca", 0.0538, 0.835, 0.6752], ["O", 0.0787, 0.0428, 0.6975], ["Ca", 0.6405, 0.8982, 0.7391], ["Ca", 0.8388, 0.8553, 0.6206], ["Ca", 0.5176, 0.37, 0.9335], ["O", 0.538, 0.0503, 0.8911], ["O", 0.8881, 0.1967, 0.8706], ["Si", 0.5493, 0.051, 0.6861], ["Si", 0.4485, 0.8284, 0.7905], ["Ca", 0.3597, 0.508, 0.6213], ["O", 0.3937, 0.3305, 0.8145], ["Ca", 0.9027, 0.1051, 0.6853], ["O", 0.4385, 0.7794, 0.9087], ["O", 0.5015, 0.9971, 0.5911], ["O", 0.6341, 0.4898, 0.6361]]}, "definitions": "The barrier for holes is the channel's valence edge less the insulator's, and that for electrons is the insulator's conduction edge less the channel's. By our own rule, the glass's valence edge passes over one filled level for every 20 anions, which in oxides usually puts it 0.2 to 0.7 eV under the highest, and with nitrogen can put it further. Its conduction edge passes over up to as many empty levels that are spread over fewer than ten atoms.", "run_times": ["r²SCAN and HSE06 on the channel's crystal (8 atoms): 8 s on 16 vCPUs (Intel Xeon).", "melt, quench and vibrations of the glass with PET-MAD, 6 runs (115 atoms): 1,193 to 2,113 s each on 4 vCPUs (Intel Xeon).", "r²SCAN relaxation of the glass in the DFT code, 6 runs (115 atoms): 186 to 749 s each on 16 vCPUs (AMD EPYC).", "levels of the glass in the DFT code, once with HSE06 and twice with dielectric-dependent PBE0, 6 runs (115 atoms): 310 to 515 s each on 16 vCPUs (AMD EPYC).", "melt and quench of the insulator on the channel with PET-MAD, 10 runs (286 atoms): 1,380 to 2,929 s each on 16 vCPUs (AMD EPYC).", "r²SCAN relaxation of the stack in the DFT code, 10 runs (382 atoms): 188 to 644 s each on 16 vCPUs (AMD EPYC, Intel Xeon)."]}